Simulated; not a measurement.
{"formula": "EuBO3", "space_group": "P-1", "property": "effective masses", "method": {"name": "r²SCAN without spin–orbit coupling or phonons, as the bare bands' conductivity masses, averaged over each edge's carriers at 300 K", "program": "The DFT code and BoltzTraP2 26.3.1", "known_error": "We have no test on magnets or on bands as narrow as its electrons' and holes', whose masses depend strongly on the functional, and whose real carriers often hop as small polarons."}, "notes": ["A carrier's mass is the harmonic mean over directions.", "The distance to the next band is the least at one k-point, among the states within 0.1 eV of the edge.", "A density-of-states mass is that of one band with both spins which would hold as many carriers.", "Spin–orbit coupling on its heavy atoms can change the masses markedly.", "The moments are held in their order, which a real crystal may have lost at 300 K. Another order, even of nearly the same energy, can halve or double a heavy mass.", "Values are capped at 50 mₑ. A heavier mass is only rough, and the interpolation's noise can make it far too light.", "Coordinates of k are in the reciprocal axes of the conventional cell.", "The remaining notes are on the crystal's structure and ground state.", "A real form can lie above another if it is made at high pressure or temperature. DFT can also misrank two forms, as r²SCAN puts rutile above anatase, and hcp Co above bcc.", "r²SCAN puts Eu's filled 4f levels too high, which narrows the gap of a compound of divalent Eu or closes it, and its volume can be 5% too small. It also binds trivalent Eu too weakly, by about 0.6 eV for each Eu atom beyond its usual error, in our test against measurement.", "Beside the open 4f shell of trivalent Ce, Eu or Yb, the gap in r²SCAN usually opens at the 4f levels, and was 4 to 8 times too narrow in our tests on five oxides.", "r²SCAN can choose the wrong magnetic order, or give one to a crystal that really has none."], "caution": "Some of these results are doubtful; see the notes after them.", "values": {"electron_mass_mₑ": 12, "electron_masses_by_direction_mₑ": {"along b": 4.8, "at 10° from c": 35, "at 9° from the normal to the bc plane": "over 50"}, "electron_density_of_states_mass_mₑ": 9.7, "effective_density_of_conduction_states_at_300_K_per_cm3": 7.6e+20, "conduction_bottom_at": "zone-boundary point k = (0.5, −0.5, 0)", "distance_to_the_next_conduction_band_of_its_spin_eV": 0.01, "distance_to_the_conduction_bottom_of_the_other_spin_eV": 4.0, "hole_mass_mₑ": 3.4, "hole_masses_by_direction_mₑ": {"at 14° from [1−1−1]": 1.8, "at 14° from [01−1]": 4.7, "at 14° from [111]": 10}, "hole_density_of_states_mass_mₑ": 3.1, "effective_density_of_valence_states_at_300_K_per_cm3": 1.4e+20, "valence_top_at": "Γ", "distance_to_the_next_valence_band_of_its_spin_eV": 0.16, "distance_to_the_valence_top_of_the_other_spin_eV": 0.58}, "structure": {"cell": {"a": 6.257, "b": 6.471, "c": 6.483, "alpha": 92.96, "beta": 106.98, "gamma": 107.3}, "sites": [["Eu", "2i", 0.0462, 0.3363, 0.2664], ["Eu", "2i", 0.4427, 0.2223, 0.8142], ["B", "2i", 0.0198, 0.7797, 0.2405], ["B", "2i", 0.4882, 0.266, 0.2769], ["O", "2i", 0.0365, 0.0338, 0.7752], ["O", "2i", 0.0892, 0.369, 0.6441], ["O", "2i", 0.1493, 0.7124, 0.1286], ["O", "2i", 0.3774, 0.3829, 0.1311], ["O", "2i", 0.3786, 0.8378, 0.7975], ["O", "2i", 0.4465, 0.2537, 0.469]], "relaxed_in": "r²SCAN", "starting_structure": "a measured one from the Crystallography Open Database"}, "ground_state": {"method": "r²SCAN", "program": "dft", "energy_above_hull_meV_per_atom": 35, "magnetic_order": "ferromagnetic"}, "notes_on_the_results": {"notes": ["Electrons, whose edge lies at the zone-boundary point k = (0.5, −0.5, 0): 4.77 mₑ along b, 35.4 at 10° from c and 74 at 9° from the normal to the bc plane, with a harmonic mean of 11.9. Their density-of-states mass, that of one band with both spins which would hold as many carriers as all their valleys do, is 9.70 mₑ. At the edge's own wavevector, the next band of its spin lies 0.09 eV higher. Among the states within 0.1 eV of the edge, that vertical distance falls to about 0.01 eV. The other spin's edge lies about 4.00 eV higher.", "The gap of these bands, 0.22 eV, is well under HSE06's, 2.81, so their edges may be other states than the real ones, or have other shapes.", "The remaining notes are on the crystal's structure and ground state.", "The crystal lies 35 meV per atom above another structure of this formula, one built by analogy with a form of GdBO₃, in space group C2/c.", "Its Eu has a moment of about 6 μB, which marks it as trivalent, or nearly so. The real trivalent ion has no moment in its ground state, since its orbital moment, which is left out here, cancels its spin. r²SCAN also puts its one empty majority-spin 4f level at or just above the Fermi level, which closes any real gap or makes it far too narrow."]}, "run_times": {"this_property": ["r²SCAN single point with band energies, 4 runs (20 atoms, 180 k-points, spin-polarised): from 42 s (bands at 123 k-points) to 1.7 min (bands at 320 k-points) on 16 vCPUs (AMD EPYC), summing to 4.7 min.", "BoltzTraP2, band interpolation and Boltzmann transport (20 atoms, 9 bands, 389 irreducible k-points): 11 s on 4 vCPUs (Intel Xeon).", "Together these used 76 vCPU-minutes."]}}